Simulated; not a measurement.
{"formula": "Pb2EuS3", "space_group": "P-3m1", "property": "Bader charges", "method": {"name": "r²SCAN+rVV10, with Bader's analysis of the density", "program": "our DFT code", "known_error": "In our tests on over 100 crystals, our DFT code's and VASP's mean charges of an element differed by 0.01 e in the median, and by about 0.3 e at most, in perchlorates, where our DFT code's match a calculation with all the electrons."}, "notes": ["Sites are numbered by element in the order of the structure's list, and are given only where an element's atoms differ by 0.05 e or more.", "A Bader charge is not an oxidation state: in a salt it's usually smaller, and in an alloy it also counts how the atoms share the space.", "Our own script averages the atoms' charges, and gives any maximum of the density on a bond between two like atoms of a non-metal or metalloid to those atoms.", "Electrons between the atoms, as in an electride, count as an atom's unless the density has a maximum there.", "The values leave out spin–orbit coupling.", "The remaining notes are on the crystal's structure and ground state.", "r²SCAN can make the volume of a compound of divalent Eu 5% too small."], "caution": "The crystal's structure or ground state is in some doubt; see the notes after the results.", "values": {"mean_charges_e": {"Pb": 1.05, "Eu": 1.5, "S": -1.2}, "charges_of_unlike_sites_e": {"S1": -1.07, "S2": -1.26}, "mean_basin_volumes_Å3": {"Pb": 24.6, "Eu": 19.8, "S": 29.2}}, "structure": {"cell": {"a": 4.191, "c": 10.284}, "sites": [["Pb", "2d", "1/3", "2/3", 0.3322], ["Eu", "1a", 0, 0, 0], ["S", "1b", 0, 0, 0.5], ["S", "2d", "1/3", "2/3", 0.8407]], "relaxed_in": "r²SCAN+rVV10", "starting_structure": "a calculated one from the Open Quantum Materials Database"}, "ground_state": {"method": "r²SCAN+rVV10", "program": "our DFT code", "energy_above_hull_meV_per_atom": 15, "magnetic_order": "ferromagnetic", "kind_of_order_is_decided_in_this_method": false}, "notes_on_the_results": {"notes": ["The remaining notes are on the crystal's structure and ground state.", "The magnetic order is undecided, since the lowest states are too close to rank with confidence.", "r²SCAN puts europium's filled 4f states too high, which often closes a gap, and then makes its magnetic order unreliable. In that functional the crystal's electrons nearly fill whole bands, so the real one may well be a semiconductor.", "Spin–orbit coupling takes the ground state's density of states at the Fermi level from 0.06 to 0.00 per eV per atom.", "r²SCAN+rVV10 can choose the wrong magnetic order in a metal."]}, "run_times": {"this_property": ["Our DFT code, r²SCAN+rVV10 single point with Bader charges (6 atoms, 576 k-points, spin-polarised): 30 s on 16 vCPUs (Intel Xeon)."]}}